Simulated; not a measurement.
{"formula": "GeSiSe3", "space_group": "C2/m", "property": "spin–orbit splittings at the band edges", "method": {"name": "r²SCAN with spin–orbit coupling", "program": "dft", "known_error": "In our tests on 11 semiconductors with no atom heavier than tellurium, r²SCAN's split-off energies were typically 5% under the measured ones (in Carrier and Wei, arXiv:cond-mat/0403409), while its gaps are usually too narrow, and its spin splittings have had only one test against measurement (Sakano et al., arXiv:1205.3005)."}, "notes": ["The bands, and so the gap, were made self-consistent with spin–orbit coupling, with no atom moved.", "The crystal has an inversion, which with time reversal keeps every level twofold, so no band's spins are split.", "Coordinates of k are in the reciprocal axes of the conventional cell."], "caution": "The crystal's structure or ground state is in some doubt; see the notes after the results.", "values": {"r²SCAN_gap_without_the_coupling_eV": 1.09, "r²SCAN_gap_with_the_coupling_eV": 1.08, "valence_top_at": "zone-boundary point k = (1, 0, 0)", "conduction_bottom_at": "zone-boundary point k = (1, 0, −0.5)", "valence_spin_splitting_meV": 0, "valence_spin_splitting_coefficient_α_eV_Å": 0, "conduction_spin_splitting_meV": 0, "conduction_spin_splitting_coefficient_α_eV_Å": 0}, "structure": {"cell": {"a": 11.943, "b": 3.627, "c": 11.646, "beta": 91.08}, "sites": [["Ge", "4i", 0.101, 0, 0.1245], ["Si", "4i", 0.3911, 0, 0.296], ["Se", "4i", 0.1478, 0, 0.5868], ["Se", "4i", 0.312, 0, 0.1205], ["Se", "4i", 0.4155, 0, 0.7193]], "relaxed_in": "r²SCAN+rVV10", "starting_structure": "a calculated one from the Alexandria database"}, "ground_state": {"method": "r²SCAN+rVV10", "program": "dft", "energy_above_hull_meV_per_atom": 63, "magnetic_order": "none"}, "notes_on_the_results": {"notes": ["Without the coupling, neither edge is a threefold level that lies clear of the other bands, so no split-off energy is given.", "The remaining notes are on the crystal's structure and ground state.", "At its size, the gap in r²SCAN+rVV10 is typically 20 to 40% too narrow, by our tests, and can be under half the real one."]}, "run_times": {"this_property": ["r²SCAN single point, 2 runs (10 atoms): 9 s (48 k-points) and 18 s (160 k-points) on 4 vCPUs (Intel Xeon 6975P-C).", "r²SCAN single point with band energies, 3 runs (10 atoms, 48 k-points): from 9 s (bands at 10 k-points) to 17 s (bands at 31 k-points) on 4 vCPUs (Intel Xeon), summing to 42 s.", "r²SCAN+SOC single point with band energies (10 atoms, 48 k-points, with a search for the band edges over many further k-points): 15 s on 16 vCPUs (AMD EPYC).", "Together these used 8.6 vCPU-minutes."]}}